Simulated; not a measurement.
{"title": "Electromigration barriers: the Au adatom on AuAl2(110)", "crystal": {"formula": "AuAl2", "structure": "fluorite", "space group": "Fm-3m (225)", "r²SCAN conventional cell's edges in Å, and its angles": [6.012, 6.012, 6.012, 90.0, 90.0, 90.0]}, "face": "An ideal cut, bare and relaxed, with no search for a reconstruction or segregation. It has Al and Au outermost.", "method": "Plane-wave PAW DFT, in a periodic slab of 60 atoms, 8.5 Å thick, with its lowest layers held, about 15 Å of vacuum and a dipole correction, at the perfect crystal's lattice at 0 K, with no spin–orbit coupling or zero-point energy. The learned potential PET-MAD proposed the starting structures, and gives none of the values. Structures and vibrations are r²SCAN's, without spin, with 0.25 eV of Gaussian smearing and k-points about 0.26 Å⁻¹ apart. Energies are single points on an interpolated mesh that is twice as fine, extrapolated from 0.15 eV of smearing to none, each with a search for lower electronic and magnetic states at 0.30 Å⁻¹. PBEsol and RPBE take those structures, scaled to their own volumes of the crystal. The smooth cutoff's middle is 420 eV in r²SCAN and 360 eV in the others. The vibrations of the saddle of hop 2 were run separately, in 4 minutes on an H100, and aren't among its listed runs.", "lab_check": "This method missed its lab check. The main method differed from 11 measured barriers of a metal's own adatom, on faces of Al, Cu, Ir, Rh and W, by 22% on average (9 too high), and gave no value for 1 more. Our limit for passing is 20%. Vacancies, formation energies and compounds' faces are unchecked.", "our_tests": "In r²SCAN, on pure metals, larger slabs moved 47 defects' easiest barriers on average by 5% of their mean size (0.29 eV at most, and 8 by over 10%), their formation energies by 10% (0.22 eV, and 22), and 39 activation energies by 4% (0.28 eV, and 7). Denser k-points moved barriers and activation energies by under 1% on average, and δD's prefactor by up to twofold. Compounds' faces weren't tested so. A search can miss a lower form or route. ", "about": "As this defect travels it carries 1 Au atom with it. A migration barrier is the highest saddle of the lowest route found on which the defect advances without end, over the lowest form that has the same atoms, which needn't lie on that route. How much it carries depends on its number too, so the activation energy adds its formation energy, with atoms taken from or given to the bulk. That is an effective energy at 300 °C, with the chemical potentials that the bulk's single defects set at the exact composition. δD is its number per area in equilibrium, with its vibrations' entropy, times its diffusion coefficient and an atom's volume, on a terrace with no steps or thermal expansion. Neither δD nor the activation energy is given where it forms for under 0.15 eV in this slab, since a face with so cheap a defect wouldn't stay as it was cut. Rates are from classical harmonic transition-state theory, with the forms in equilibrium with each other, and are poor for barriers under about 0.15 eV. All methods use r²SCAN's vibrations of all the free atoms, in which any mode under 0.4 THz counts as that, but for a saddle's unstable one. Diffusion is that of a walk on the listed hops. A hop with no prefactor of its own takes that of r²SCAN's limiting one, and a form with no vibrations of its own takes the entropy of r²SCAN's lowest. The walk's count of parallel paths can be threefold off. The temperatures stand for a working chip, an accelerated test and the hottest step in making its wiring, at zero pressure. The current's force isn't calculated here. Lengths are in Å, volumes in Å³, charges in e and moments in μB. Bader charges are rough, and are left out where the program found their basins unstable.", "search": {"about": "The potential tried the extra atom's hops, alone and in exchange with a neighbour. The defect could have at most two further misplaced atoms or empty sites, within about 5 Å, and no deeper than 1.6 Å. That width left out its displaced neighbours. It sought no saddle over 7 eV. r²SCAN screened the likely hops by single points, and refined the lowest routes by climbing-image elastic bands.", "on the potential": {"forms": 9, "elastic bands": 97}, "in r²SCAN": {"single points": 21, "relaxations": 4, "elastic bands": 5}}, "effective formation energy of its lowest form, eV": {"r²SCAN": -0.24, "PBEsol": -0.23, "RPBE": -0.32, "spread": "0.10 eV, or 37% of their mean size"}, "supercell": [[8.5024, -6.0121, 0.0], [8.5024, 6.0121, 0.0], [0.0, 0.0, 24.0]], "top layers of the clean face, in r²SCAN": {"Al": {"mean Bader charge": 1.4}, "Au": {"mean Bader charge": -2.83}}, "forms, with energies over each method's lowest": [{"form": 1, "energy, eV": {"r²SCAN": 0.0, "PBEsol": 0.0, "RPBE": 0.0}, "in r²SCAN": {"parts": [{"part": "Au adatom", "height over the top": 0.62, "straight beneath": "no atom", "neighbours": {"Al": "4 at 2.67, 2 at 3.15", "Au": "2 at 3.05"}, "Bader charge": -1.41}], "structure": {"elements, in order": "Al16Au8Al24Au13", "positions": [[2.1256, 1.503, 6.5], [10.628, -1.503, 6.5], [8.5024, -1.503, 8.6256], [8.5024, -4.5091, 8.6256], [6.3768, 1.503, 6.5], [6.3768, 4.5091, 6.5], [12.7536, -1.503, 8.6256], [4.2512, 1.503, 8.6256], [10.628, 1.503, 6.5], [2.1256, -1.503, 6.5], [8.5024, 4.5091, 8.6256], [8.5024, 1.503, 8.6256], [6.3768, -4.5091, 6.5], [6.3768, -1.503, 6.5], [4.2512, -1.503, 8.6256], [12.7536, 1.503, 8.6256], [0.0, 0.0, 6.5], [10.628, -3.0061, 8.6256], [4.2512, 0.0, 6.5], [6.3768, 3.0061, 8.6256], [8.5024, 0.0, 6.5], [10.628, 3.0061, 8.6256], [12.7536, 0.0, 6.5], [6.3768, -3.0061, 8.6256], [2.1242, 1.465, 10.7149], [10.6266, -1.4649, 10.7148], [8.5026, -1.5392, 12.7877], [8.5026, -4.4727, 12.7881], [2.1439, 1.5263, 15.0016], [10.6462, -1.5267, 15.0021], [6.3738, 1.4976, 10.7477], [14.8761, -1.4975, 10.7477], [12.7505, -1.5244, 12.8728], [4.248, 1.5245, 12.8732], [6.3752, 1.4659, 14.9526], [14.8776, -1.4663, 14.9532], [10.6318, 1.4975, 10.7478], [2.1295, -1.4975, 10.7478], [8.5037, 4.506, 12.8606], [8.5036, 1.5057, 12.8604], [10.6309, 1.4674, 14.955], [2.1284, -1.4679, 14.9557], [14.8807, 1.4651, 10.7153], [6.3784, -1.465, 10.7153], [4.2549, -1.5247, 12.8734], [12.7574, 1.5246, 12.8735], [14.862, 1.526, 15.0017], [6.3597, -1.5265, 15.0022], [0.0003, -0.0154, 10.7264], [10.6482, -3.0059, 12.7779], [4.2515, 0.0002, 10.7528], [6.3858, 3.0061, 12.8648], [4.2517, -0.0007, 14.9657], [8.5026, 0.0155, 10.7262], [10.6206, 3.006, 12.8644], [8.5032, -0.0302, 14.9238], [12.7539, -0.0001, 10.7527], [6.3575, -3.0059, 12.7785], [12.7539, -0.0002, 14.9657], [0.0008, 0.0302, 14.9238], [0.0004, 3.0061, 15.5812]]}}}, {"form": 2, "energy, eV": {"r²SCAN": 0.65, "PBEsol": 0.63, "RPBE": 0.58}, "in r²SCAN": {"parts": [{"part": "Au on Al's site", "site's depth under the top": 0.0}, {"part": "Al adatom", "height over the top": 0.54, "straight beneath": "no atom", "neighbours": {"Au": "1 at 2.53, 1 at 2.82, 1 at 2.83", "Al": "2 at 2.72, 1 at 2.74, 1 at 3.10, 1 at 3.15"}}], "the parts' distances from each other, from an antisite's lattice site": [2.59]}}, {"form": 3, "energy, eV": {"r²SCAN": 1.15, "PBEsol": 1.12, "RPBE": 0.91}, "in r²SCAN": {"parts": [{"part": "Au adatom", "height over the top": -0.25, "straight beneath": "no atom", "neighbours": {"Al": "1 at 2.55, 2 at 2.59, 1 at 2.88", "Au": "1 at 2.76, 1 at 2.88"}}], "dumbbell": "Au and Au share Au's site, 2.76 Å apart.", "other atoms far off any site, with that distance": [["Au", 1.39], ["Al", 1.22], ["Al", 1.21]]}}], "hops, with energies likewise": [{"hop": 1, "from form": 1, "to form": 1, "moves": ["Au goes 4.25 Å"], "saddle, eV": {"r²SCAN": 0.65, "PBEsol": 0.92, "RPBE": 0.37}, "r²SCAN Vineyard prefactor from form 1, THz": 0.36}, {"hop": 2, "from form": 2, "to form": 1, "moves": ["Al goes 2.55 Å, from off the sites to Al's site", "Au goes 2.38 Å, from Al's site to off the sites"], "saddle, eV": {"r²SCAN": 1.12, "PBEsol": 1.1, "RPBE": 0.87}, "r²SCAN Vineyard prefactor from form 1, THz": 14.0}, {"hop": 3, "from form": 3, "to form": 3, "moves": ["Al goes 0.7 Å, from Al's site to off the sites", "Au goes 0.67 Å", "Al goes 0.7 Å, from off the sites to Al's site", "Al goes 0.69 Å, from off the sites to Al's site", "Al goes 0.69 Å, from Al's site to off the sites"], "saddle, eV": {"r²SCAN": 1.19, "PBEsol": 1.13, "RPBE": 0.96}}, {"hop": 4, "from form": 3, "to form": 2, "moves": ["Au goes 1.65 Å, from off the sites to Al's site", "Al goes 1.38 Å", "Au goes 1.28 Å, from off the sites to Au's site", "Al goes 1.19 Å, from off the sites to Al's site"], "saddle, eV": {"r²SCAN": 1.2, "PBEsol": 1.16, "RPBE": 0.95}, "r²SCAN Vineyard prefactor from form 1, THz": 1.6}], "directions": {"along [-110]": {"the hops in one period of r²SCAN's route, each in some orientation and sense": [1], "limiting hop": {"r²SCAN": 1, "PBEsol": 1, "RPBE": 1}, "migration barrier, eV": {"r²SCAN": 0.65, "PBEsol": 0.92, "RPBE": 0.37, "spread": "0.55 eV, or 85% of their mean size"}, "rates": {"r²SCAN unstable mode, i THz": 0.2, "r²SCAN Vineyard prefactor from form 1, in the fixed cell, THz": 0.36, "log10 of the passages over one such saddle each way, per second, over the number of defects in the lowest form": {"100 °C": {"r²SCAN": 2.7, "PBEsol": -0.9, "RPBE": 6.5, "spread": 7.4}, "300 °C": {"r²SCAN": 5.8, "PBEsol": 3.4, "RPBE": 8.3, "spread": 4.9}, "400 °C": {"r²SCAN": 6.7, "PBEsol": 4.6, "RPBE": 8.8, "spread": 4.2}}}, "log10 of the defect's own diffusion coefficient at 300 °C, in cm²/s": {"r²SCAN": -8.9, "PBEsol": -11.3, "RPBE": -6.5}, "limiting saddle, in r²SCAN": {"moving atoms": [{"element": "Au", "off the straight line": 1.13, "neighbours": {"Al": "2 at 2.43"}, "Bader charge": -1.01}], "structure": {"elements, in order": "Al16Au8Al24Au13", "positions": [[2.1256, 1.503, 6.5], [10.628, -1.503, 6.5], [8.5024, -1.503, 8.6256], [8.5024, -4.5091, 8.6256], [6.3768, 1.503, 6.5], [6.3768, 4.5091, 6.5], [12.7536, -1.503, 8.6256], [4.2512, 1.503, 8.6256], [10.628, 1.503, 6.5], [2.1256, -1.503, 6.5], [8.5024, 4.5091, 8.6256], [8.5024, 1.503, 8.6256], [6.3768, -4.5091, 6.5], [6.3768, -1.503, 6.5], [4.2512, -1.503, 8.6256], [12.7536, 1.503, 8.6256], [0.0, 0.0, 6.5], [10.628, -3.0061, 8.6256], [4.2512, 0.0, 6.5], [6.3768, 3.0061, 8.6256], [8.5024, 0.0, 6.5], [10.628, 3.0061, 8.6256], [12.7536, 0.0, 6.5], [6.3768, -3.0061, 8.6256], [2.1257, 1.4914, 10.7424], [10.6281, -1.4912, 10.7423], [8.5108, -1.5257, 12.8608], [8.5108, -4.4861, 12.8607], [2.1271, 1.3866, 14.9208], [10.6295, -1.3861, 14.9207], [6.3761, 1.4795, 10.7242], [14.8786, -1.4794, 10.7242], [12.7441, -1.5242, 12.8608], [4.2417, 1.5244, 12.8608], [6.3553, 1.5094, 14.9485], [14.8578, -1.5091, 14.9484], [10.628, 1.4731, 10.7223], [2.1255, -1.473, 10.7223], [8.4975, 4.4653, 12.8322], [8.4975, 1.5471, 12.8321], [10.6308, 1.5569, 14.9865], [2.1283, -1.5566, 14.9865], [14.8797, 1.4799, 10.7243], [6.3773, -1.4798, 10.7242], [4.2576, -1.5465, 12.8291], [12.7601, 1.5467, 12.829], [14.9134, 1.5131, 14.9559], [6.4109, -1.5127, 14.9558], [0.0017, 0.0052, 10.7438], [10.6271, -3.0059, 12.8496], [4.2494, 0.0051, 10.7428], [6.3643, 3.0062, 12.8071], [4.2779, -0.0623, 14.9095], [8.5041, -0.0051, 10.7438], [10.6293, 3.0061, 12.7977], [8.4867, 0.055, 14.9113], [12.7518, -0.005, 10.7428], [6.3889, -3.006, 12.8091], [12.7804, 0.0626, 14.9094], [-0.0157, -0.0546, 14.9113], [2.3891, 3.0065, 16.7092]]}}}, "across [-110]": {"the hops in one period of r²SCAN's route, each in some orientation and sense": [4, 2, 2, 4], "limiting hop": {"r²SCAN": 4, "PBEsol": 4, "RPBE": 4}, "migration barrier, eV": {"r²SCAN": 1.2, "PBEsol": 1.16, "RPBE": 0.95, "spread": "0.25 eV, or 23% of their mean size"}, "rates": {"r²SCAN unstable mode, i THz": 1.0, "r²SCAN Vineyard prefactor from form 1, in the fixed cell, THz": 1.6, "log10 of the passages over one such saddle each way, per second, over the number of defects in the lowest form": {"100 °C": {"r²SCAN": -4.0, "PBEsol": -3.4, "RPBE": -0.6, "spread": 3.4}, "300 °C": {"r²SCAN": 1.7, "PBEsol": 2.0, "RPBE": 3.9, "spread": 2.2}, "400 °C": {"r²SCAN": 3.2, "PBEsol": 3.5, "RPBE": 5.1, "spread": 1.9}}}, "log10 of the defect's own diffusion coefficient at 300 °C, in cm²/s": {"r²SCAN": -12.8, "PBEsol": -12.4, "RPBE": -10.6}, "limiting saddle, in r²SCAN": {"moving atoms": [{"element": "Au", "off the straight line": 0.16, "neighbours": {"Al": "1 at 2.57, 1 at 2.61, 1 at 2.63", "Au": "1 at 2.70, 1 at 2.79, 1 at 2.91"}, "Bader charge": -1.09}, {"element": "Al", "off the straight line": 0.08, "neighbours": {"Au": "1 at 2.61, 1 at 2.64, 1 at 2.99", "Al": "1 at 2.70, 1 at 2.82, 1 at 2.86, 1 at 2.90, 1 at 3.30"}, "Bader charge": 0.83}, {"element": "Au", "off the straight line": 0.14, "neighbours": {"Al": "1 at 2.47, 1 at 2.55, 1 at 2.61, 1 at 2.73", "Au": "1 at 2.70"}, "Bader charge": -1.64}, {"element": "Al", "off the straight line": 0.06, "neighbours": {"Au": "1 at 2.47, 1 at 2.63, 1 at 2.65", "Al": "1 at 2.70, 2 at 2.83"}, "Bader charge": 1.08}], "structure": {"elements, in order": "Al16Au8Al24Au13", "positions": [[2.1256, 1.503, 6.5], [10.628, -1.503, 6.5], [8.5024, -1.503, 8.6256], [8.5024, -4.5091, 8.6256], [6.3768, 1.503, 6.5], [6.3768, 4.5091, 6.5], [12.7536, -1.503, 8.6256], [4.2512, 1.503, 8.6256], [10.628, 1.503, 6.5], [2.1256, -1.503, 6.5], [8.5024, 4.5091, 8.6256], [8.5024, 1.503, 8.6256], [6.3768, -4.5091, 6.5], [6.3768, -1.503, 6.5], [4.2512, -1.503, 8.6256], [12.7536, 1.503, 8.6256], [0.0, 0.0, 6.5], [10.628, -3.0061, 8.6256], [4.2512, 0.0, 6.5], [6.3768, 3.0061, 8.6256], [8.5024, 0.0, 6.5], [10.628, 3.0061, 8.6256], [12.7536, 0.0, 6.5], [6.3768, -3.0061, 8.6256], [2.1245, 1.489, 10.7309], [10.6194, -1.478, 10.7189], [8.4982, -1.5258, 12.8778], [8.5105, -4.4947, 12.9177], [10.5716, -1.4445, 14.9932], [6.3848, 1.4854, 10.731], [14.8948, -1.4676, 10.7224], [12.7397, -1.524, 12.8459], [4.2794, 1.581, 12.8078], [6.3656, 1.6273, 15.0564], [14.75, -1.5936, 15.0159], [10.6065, 1.4575, 10.6977], [2.1273, -1.4713, 10.7183], [8.5283, 4.5239, 12.8811], [8.4955, 1.5318, 12.8286], [10.6043, 1.5057, 14.9805], [2.5433, -1.8458, 15.0967], [14.8963, 1.5014, 10.7558], [6.3733, -1.5011, 10.7537], [4.2312, -1.4846, 12.852], [12.7227, 1.4982, 12.7622], [13.3008, 2.4918, 15.3801], [6.3511, -1.3532, 14.9402], [2.3552, 1.8841, 15.1294], [0.0055, 0.0172, 10.7629], [10.6196, -2.9959, 12.7958], [-1.7064, 0.9107, 14.8203], [4.2566, 0.0053, 10.7418], [6.4126, 3.042, 12.8114], [4.2291, 0.1631, 14.9236], [8.487, -0.0188, 10.7486], [10.6114, 2.9885, 12.762], [8.4602, 0.0669, 14.9422], [12.7596, -0.009, 10.7219], [6.3445, -2.9806, 12.8745], [12.6765, -0.0298, 14.9323], [0.7831, -0.114, 14.967]]}}}}, "for reference, copper's adatom on (111), calculated alike": {"migration barrier, eV": {"r²SCAN": 0.05, "PBEsol": 0.05, "RPBE": 0.05}, "activation energy, with its formation, eV": {"r²SCAN": 0.94, "PBEsol": 0.99, "RPBE": 0.75}}, "doubts": ["Some of these results are doubtful; see the notes after them."], "notes_on_the_results": {"doubts": ["Its lowest form, or one on its route, disturbs atoms half a cell apart, and so feels its own image. A larger cell could change its energies by more than in our tests. ", "A repeat in a wider cell, of 90 sites, gave no result, since even without the defect it has an unstable mode, which may be an error of the k-points or the functional.", "In r²SCAN the Al adatom on (110) forms for under 0.15 eV, so in equilibrium this face wouldn't stay as it was cut.", "In r²SCAN the Au adatom on (110) forms for under 0.15 eV, so in equilibrium this face wouldn't stay as it was cut."]}, "run_times": ["r²SCAN relaxation of the crystal, and its stresses in each functional, in the DFT code (3 atoms): 24 s on 16 vCPUs (AMD EPYC).", "r²SCAN relaxation of the clean face in the DFT code (15 atoms): 10 s on 16 vCPUs (AMD EPYC).", "r²SCAN relaxation, 2 runs (60 to 90 atoms): 9 to 11 s each on one H100.", "r²SCAN single point, with a search for lower electronic states, in the DFT code, 8 runs (60 to 61 atoms): 137 to 326 s each on 16 vCPUs (AMD EPYC, Intel Xeon).", "PBEsol single point, with a search for lower electronic states, in the DFT code, 8 runs (60 to 61 atoms): 71 to 185 s each on 16 vCPUs (AMD EPYC, Intel Xeon).", "RPBE single point, with a search for lower electronic states, in the DFT code, 8 runs (60 to 61 atoms): 68 to 151 s each on 16 vCPUs (AMD EPYC, Intel Xeon).", "r²SCAN vibrations in the DFT code, 2 runs (60 to 61 atoms): 339 to 1,077 s each on 16 vCPUs (AMD EPYC).", "search for forms and paths on a learned potential (61 atoms): 657 s on 16 vCPUs (AMD EPYC).", "r²SCAN single points on proposed structures in the DFT code, 4 runs (61 atoms): 13 to 37 s each on one H100.", "r²SCAN relaxation, 4 runs (61 atoms): 38 to 57 s each on 16 vCPUs (AMD EPYC, Intel Xeon).", "r²SCAN climbing-image elastic band in the DFT code, 5 runs (61 atoms): 209 to 680 s each on 16 vCPUs (AMD EPYC, Intel Xeon).", "r²SCAN vibrations, for some of the atoms, in the DFT code, 5 runs (61 atoms): 1,320 to 4,123 s each on 16 vCPUs (AMD EPYC, Intel Xeon).", "r²SCAN single point, with a search for lower electronic states, in the DFT code (90 atoms): 33 s on one H100.", "PBEsol single point, with a search for lower electronic states, in the DFT code (90 atoms): 14 s on one H100.", "RPBE single point, with a search for lower electronic states, in the DFT code (90 atoms): 14 s on one H100.", "r²SCAN vibrations in the DFT code (90 atoms): 35 s on one H100."]}